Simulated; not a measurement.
{"formula": "Ce2AgS4", "space_group": "Fdd2", "property": "relaxed structure and formation energy", "method": {"name": "r²SCAN", "program": "dft", "known_error": "On compounds other than oxides and halides in our tests, it missed measured formation enthalpies by 0.06 eV per atom and volumes by 1.6% on average. Its competing phases and elements may have used any of our builds. Put on one zero, their energies agreed within 0.13 meV per atom in nine of ten, but about one magnetic run in fifty ended in another state."}, "notes": ["DFT took every step of the relaxation. No distortion of lower symmetry was looked for, except any that an order of spins or orbitals brings, so the crystal may be unstable against one.", "The hull is built from a list of measured and predicted phases of these elements, in the same method. Most of those were relaxed by a learned potential and then loosely by DFT, which in a few left the potential's cell as it was.", "In our tests the cohesive energies of 22 transition metals missed by 0.4 eV per atom on average, and a compound carries its elements' errors in proportion.", "The states at the Fermi level are averaged over about 0.1 eV.", "A label such as S1 counts that element's sites, in the structure's order.", "The formation energy is relative to fcc Ag, fcc Ce and orthorhombic S₈.", "Our list of phases has no other structure of this formula, so none was compared.", "r²SCAN leaves the 4f electron of trivalent Ce at the Fermi level, which can make an insulator a metal. A partly filled 4f shell has several states in r²SCAN, and a calculation can end in one that is up to 0.1 eV per atom above the lowest.", "r²SCAN can give a metal moments that are too large, or that the real one lacks, and can choose the wrong order.", "The moment on Ce is the spin alone, without the orbital moment, which opposes the spin and is usually larger."], "caution": "Some of these results are doubtful; see the notes after them.", "values": {"formation_energy_eV_per_atom": -1.791, "energy_above_hull_meV_per_atom": 1, "cohesive_energy_eV_per_atom": 5.02, "band_gap_eV": 0.0, "states_at_fermi_level_per_eV_per_atom": 1.06, "unenhanced_sommerfeld_coefficient_mJ_per_K2_per_mol_of_atoms": 2.5, "density_g_per_cm3": 5.23, "volume_Å3_per_atom": 23.41, "magnetic_order": "ferromagnetic", "kind_of_order_is_decided_in_this_method": false, "net_moment_μB_per_formula_unit": 1.0, "dimensions_of_bonding": 3, "is_polar": true, "nearest_neighbours_Å": {"Ag–S": 2.46, "Ce–S": 2.81}, "neighbours": {"Ag": "4 S (2 at 2.46 and 2 at 2.58 Å) and 4 Ce (2 at 3.40 and 2 at 3.54 Å)", "Ce": "7 S at 2.81 to 2.94 Å and 2 Ag at 3.40 and 3.54 Å", "S1": "4 Ce at 2.81 to 2.88 Å", "S2": "2 Ag at 2.46 and 2.58 Å (154° apart) and 3 Ce (1 at 2.86, 1 at 2.92 and 1 at 2.94 Å)"}, "lowest_mixture_of_other_formulas": [{"formula": "Ce3S5", "space_group": "Pnma", "share_of_atoms": 0.714, "formation_energy_eV_per_atom": -2.314, "structure_is_by_analogy": true}, {"formula": "Ag2S", "space_group": "Cmcm", "share_of_atoms": 0.214, "formation_energy_eV_per_atom": -0.125, "structure_is_from": "the Materials Project"}, {"formula": "CeS3", "space_group": "P2_1/m", "share_of_atoms": 0.071, "formation_energy_eV_per_atom": -1.567, "structure_is_by_analogy": true}], "energy_above_that_mixture_meV_per_atom": 1}, "structure": {"cell": {"a": 11.232, "b": 13.648, "c": 8.553}, "sites": [["Ag", "8a", 0, 0, 0], ["Ce", "16b", 0.0517, 0.2301, 0.8645], ["S", "16b", 0.0228, 0.1256, 0.5829], ["S", "16b", 0.0886, 0.1413, 0.1637]], "relaxed_in": "r²SCAN", "before_relaxation": {"source": "a guess, made by putting other elements into another crystal's structure, and relaxing or resizing it with learned potentials", "space_group": "Fdd2", "cell": {"a": 11.241, "b": 13.651, "c": 8.535}, "sites": [["Ag", "8a", 0, 0, 0], ["Ce", "16b", 0.0524, 0.2299, 0.8533], ["S", "16b", 0.0234, 0.1258, 0.5706], ["S", "16b", 0.0909, 0.1421, 0.1539]]}}, "notes_on_the_results": {"notes": ["Through its 4 S, Ag shares edges with 4 Ce, and corners with 4 Ag (Ag–S–Ag 154°) and 4 Ce. Through its 7 S, Ce shares edges with 2 Ag and 7 Ce, and corners with 2 Ag and 4 Ce.", "The relaxed crystal is itself among the listed phases, one built by analogy with a form of PdU₂S₄.", "The magnetic order is undecided, since the lowest states are too close to rank with confidence."]}, "run_times": {"relaxation_and_ground_state": ["The learned potential PET-MAD, first guess at the structure, which DFT may not use (14 atoms): 15 s on 4 vCPUs (AMD EPYC).", "r²SCAN single point, 6 runs (14 atoms): from 33 s (96 k-points, light settings) to 92 s (96 k-points, spin-polarised, light settings) on 4 vCPUs (Intel Xeon), summing to 5.8 min.", "r²SCAN single point, 26 runs (spin-polarised): from 13 s (14 atoms, 105 k-points, light settings) to 3.6 min (28 atoms, 144 k-points) on 16 vCPUs, summing to 22 min.", "r²SCAN relaxation, 3 runs (14 atoms, spin-polarised): from 20 s (45 k-points, 2 steps) to 36 s (147 k-points, 5 steps) on 16 vCPUs, summing to 90 s.", "r²SCAN single point with band energies, 2 runs (14 atoms, 288 k-points, spin-polarised): 33 s (bands at 4 k-points) and 2.2 min (bands at 131 k-points) on 16 vCPUs.", "Together these used 7.4 vCPU-hours."]}}